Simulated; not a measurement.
{"formula": "Rb2TeSe", "space_group": "Pnma", "property": "Bader charges", "method": {"name": "r²SCAN+rVV10, with Bader's analysis of the density", "program": "our DFT code", "known_error": "In our tests on over 100 crystals, our DFT code's and VASP's mean charges of an element differed by 0.01 e in the median, and by about 0.3 e at most, in perchlorates, where our DFT code's match a calculation with all the electrons."}, "notes": ["A Bader charge is not an oxidation state: in a salt it's usually smaller, and in an alloy it also counts how the atoms share the space.", "Our own script averages the atoms' charges, and gives any maximum of the density on a bond between two like atoms of a non-metal or metalloid to those atoms.", "The values leave out spin–orbit coupling.", "The remaining notes are on the crystal's structure and ground state.", "The gap in r²SCAN+rVV10 is typically 20 to 30% too narrow, by our tests."], "structure": {"cell": {"a": 9.431, "b": 9.756, "c": 6.511}, "sites": [["Rb", "8d", 0.1252, 0.0479, 0.2523], ["Te", "4c", 0.125, 0.25, 0.7506], ["Se", "4c", 0.3762, 0.25, 0.4899]], "relaxed_in": "r²SCAN+rVV10", "starting_structure": "a calculated one from the Alexandria database"}, "values": {"mean_charges_e": {"Rb": 0.78, "Te": -0.57, "Se": -0.98}, "mean_basin_volumes_Å3": {"Rb": 29.7, "Te": 51.1, "Se": 38.6}}, "ground_state": {"method": "r²SCAN+rVV10", "program": "our DFT code", "energy_above_hull_meV_per_atom": 0, "magnetic_order": "none"}, "run_times": {"this_property": ["Our DFT code, r²SCAN+rVV10 single point with Bader charges (16 atoms, 72 k-points): 10 s on 16 vCPUs (Intel Xeon)."]}}